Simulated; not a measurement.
{"formula": "HgCrSbCl6", "space_group": "P312", "property": "Mössbauer parameters", "of": {"nucleus": "121Sb"}, "method": {"name": "r²SCAN+rVV10", "program": "dft", "known_error": "In our tests its isomer shifts missed 16 measured ones by 0.5 mm/s on average, and its quadrupole couplings missed 83 measured ones of various elements, three of them Sb's, by 10% in the median."}, "notes": ["The parameters are for atoms at rest. Velocities are for the γ ray of 37.13 keV. They are calculated without the U, on the structure and in the magnetic order that r²SCAN+U+rVV10 gave. The coupling is eQVzz, for the ground level's tabulated quadrupole moment Q of −543 mb (Stone, IAEA, INDC(NDS)-0833, 2021).", "The hyperfine field rests on the calculated magnetic order, leaves out its orbital and dipolar parts, and isn't given as a value. At Sb in Pd₂MnSb it was 15% too large (Phys. Rev. C 13, OSTI 7362589).", "The isomer shift is against InSb, from the density at the nucleus by a straight line that is fitted to the measured shifts of 16 sites. In our tests that line put InSb itself at +0.47 mm/s, and not at zero. How well it ranks similar crystals hasn't been tested.", "Spin–orbit coupling is left out, which can move the gradients at and beside Hg and Sb. In our tests it moved some heavy elements' by next to nothing, and Bi's in Bi₂Se₃ by over half.", "The gradients are those of the magnetic state, whose order, uneven filling of the orbitals or slight distortion can give a site a gradient or an asymmetry that the structure's symmetry forbids.", "The remaining notes are on the crystal's structure and ground state.", "In our tests on five chlorides and bromides, the gap in r²SCAN with a U was up to 1.5 eV too narrow.", "r²SCAN+U+rVV10 can choose the wrong magnetic order, or give one to a crystal that really has none."], "caution": "The crystal's structure or ground state is in some doubt; see the notes after the results.", "values": {"sites": {"Sb": {"isomer_shift_mm_per_s": -10.7, "quadrupole_coupling_mm_per_s": -1.06, "Vzz_1e21_V_per_m2": 2.41, "asymmetry": 0.07, "Vzz_axis": "along c", "contact_hyperfine_field_T": null}}}, "structure": {"cell": {"a": 6.434, "c": 8.247}, "sites": [["Hg", "1a", 0, 0, 0], ["Cr", "1d", "1/3", "2/3", 0.5], ["Sb", "1f", "2/3", "1/3", 0.5], ["Cl", "6l", 0.0354, 0.3715, 0.6698]], "relaxed_in": "r²SCAN+U+rVV10 (U = 1 eV on Cr)", "starting_structure": "a calculated one from the Alexandria database"}, "ground_state": {"method": "r²SCAN+U+rVV10", "program": "dft", "energy_above_hull_meV_per_atom": 133, "magnetic_order": "antiferromagnetic"}, "notes_on_the_results": {"notes": ["At Sb the calculation gives a contact hyperfine field of size 5.9 T.", "By Löwdin's projections, Sb's valence shell holds 1.97 s and 1.91 p electrons, of which the p orbital along the axis of Vzz holds 0.62 electrons, and the two across it 0.65 each on average. These counts move charge from anions to cations, so they compare only between sites with like neighbours, and to about 0.03 electron. In our tests an imbalance of under 0.2 electron followed the gradient poorly. In a few test crystals an s electron was worth about −19 mm/s of shift, and a p electron +1.", "The remaining notes are on the crystal's structure and ground state.", "The crystal's strongest bonds, judged by their lengths, formed layers before its relaxation, and now form a three-dimensional network."]}, "run_times": {"this_property": ["r²SCAN+rVV10 single point, 2 runs (18 atoms, spin-polarised): 11 s (24 k-points) and 23 s (72 k-points) on 16 vCPUs (Intel Xeon).", "r²SCAN+rVV10 single point with electric field gradients (18 atoms, 72 k-points, spin-polarised): 89 s on 16 vCPUs (Intel Xeon).", "r²SCAN+rVV10 single point (18 atoms, 72 k-points, spin-polarised): 1.7 min on 16 vCPUs (Intel Xeon).", "Together these used 59 vCPU-minutes."]}}